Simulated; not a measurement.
{"formula": "TiPd5Al4", "space_group": "P4/mmm", "property": "orbital make-up of the electronic states", "method": {"name": "r²SCAN, with Löwdin's projections of the states", "program": "our DFT code", "known_error": "In our tests on 61 crystals, our DFT code and VASP agreed within 0.05 eV on a centre and 1 point on a share nine times in ten, but another choice of orbitals often changes a share by 10 to 60% of itself, and typically moves a centre by 0.1 eV, or by 0.3 for an early metal's d and 0.7 for a metal's p."}, "notes": ["Our DFT code projects the states on free atoms' orbitals, made orthogonal by Löwdin's method, and our own script averages over energy, so counts and shares are approximate.", "A shell's centre is the mean energy of the middle 80% of its filled states, over all its element's atoms, and its marks are the means around their 10% and 90% points. Its count includes its share of the bonds, so a formally empty shell has one too.", "Energies are from the Fermi level, and states are counted down to −12 eV, or −17 for Ti 3d and Al 3p. A shell may have gaps between its marks, so its centre is a mean and needn't be a level. Weight in a distant band can pull a mark far out, and the centre too.", "Densities of states are of both spins, and are converged to about 5%, except beside narrow peaks and in dips. Those at the Fermi level are averaged over about 0.1 eV, so beside a steep edge they take in its tail.", "The rest of the states lies in shells that aren't named, such as most elements' outer s, or in no orbital, as between the atoms. Most metals' empty p shells aren't projected on, so their neighbours' counts and shares take in part of that weight.", "The remaining notes are on the crystal's structure and ground state.", "r²SCAN can give a metal moments that are too large, or that the real one lacks, and can choose the wrong order."], "caution": "The crystal's structure or ground state is in some doubt; see the notes after the results.", "values": {"filled_shells": {"Ti 3d": {"electrons_per_atom": 2.7, "centre_eV": -1.69, "lower_mark_eV": -4.6, "upper_mark_eV": -0.2}, "Pd 4d": {"electrons_per_atom": 9.3, "centre_eV": -4.1, "lower_mark_eV": -5.9, "upper_mark_eV": -2.4}, "Al 3p": {"electrons_per_atom": 2.2, "centre_eV": -4.32, "lower_mark_eV": -8.0, "upper_mark_eV": -0.7}}, "states_at_the_fermi_level_per_eV_per_atom": 0.45, "mean_states_per_eV_per_atom_in_ranges_from_the_fermi_level": {"−1.5 to 0 eV": 0.44, "−0.3 to 0 eV": 0.44, "0 to 0.3 eV": 0.45, "0 to 1.5 eV": 0.42}, "shares_at_the_fermi_level_percent": {"Ti 3d": 29, "Pd 4d": 27, "Al 3p": 25, "the rest": 19}, "states_at_the_fermi_level_per_eV_per_atom_of_its_element": {"Ti 3d": 1.28, "Pd 4d": 0.24, "Al 3p": 0.28}}, "structure": {"cell": {"a": 2.992, "c": 16.195}, "sites": [["Ti", "1a", 0, 0, 0], ["Pd", "1d", 0.5, 0.5, 0.5], ["Pd", "2h", 0.5, 0.5, 0.1148], ["Pd", "2h", 0.5, 0.5, 0.3054], ["Al", "2g", 0, 0, 0.2073], ["Al", "2g", 0, 0, 0.4027]], "relaxed_in": "r²SCAN", "starting_structure": "a calculated one from the Alexandria database"}, "ground_state": {"method": "r²SCAN", "program": "our DFT code", "energy_above_hull_meV_per_atom": 36, "magnetic_order": "antiferromagnetic", "kind_of_order_is_decided_in_this_method": false}, "notes_on_the_results": {"notes": ["Within 1.5 eV of the Fermi level the density of states, per eV and atom and averaged over about 0.1 eV, is highest (0.57) at −0.65 eV. Within 1.5 eV of the Fermi level it is lowest (0.29) at −1.20 eV.", "The remaining notes are on the crystal's structure and ground state.", "The magnetic order is undecided, since the lowest states are too close to rank with confidence."]}, "run_times": {"this_property": ["Our DFT code, r²SCAN single point with density of states (20 atoms, 432 k-points, 1,452-point k-mesh for the density of states, spin-polarised): 70 s on 16 vCPUs (AMD EPYC)."]}}